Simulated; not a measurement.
{"formula": "Na2CoV2O4F6·2H2O", "space_group": "P2_1/c", "property": "a calculation that gave no result", "of": {"calculation": "Bader's analysis"}, "method": {"name": "Bader's analysis, for the crystal as relaxed in r²SCAN+U (U = 2.3 eV on Co and 1 eV on V)", "program": "dft"}, "notes": ["The remaining notes are on the crystal's structure and ground state.", "In our tests on oxides, the gap in r²SCAN with a U missed measured ones by 0.5 eV on average, and was about as often too wide as too narrow.", "r²SCAN+U can choose the wrong magnetic order, or give one to a crystal that really has none."], "caution": "The crystal's structure or ground state is in some doubt; see the notes after the results.", "structure": {"cell": {"a": 8.241, "b": 5.223, "c": 10.24, "beta": 90.12}, "sites": [["Na", "4e", 0.4605, 0.0455, 0.8361], ["Co", "2a", 0, 0, 0], ["V", "4e", 0.2891, 0.5296, 0.9931], ["O", "4e", 0.048, 0.5514, 0.7017], ["O", "4e", 0.1431, 0.1754, 0.516], ["O", "4e", 0.2026, 0.6972, 0.4501], ["H", "4e", 0.0148, 0.718, 0.7361], ["H", "4e", 0.1625, 0.5379, 0.725], ["F", "4e", 0.3372, 0.0715, 0.3185], ["F", "4e", 0.3303, 0.6244, 0.1643], ["F", "4e", 0.4746, 0.2238, 0.5308]], "relaxed_in": "r²SCAN+U (U = 2.3 eV on Co and 1 eV on V)", "starting_structure": "a calculated one from the Materials Project"}, "ground_state": {"method": "r²SCAN+U", "program": "dft", "energy_above_hull_meV_per_atom": 0, "magnetic_order": "ferromagnetic", "kind_of_order_is_decided_in_this_method": false}, "notes_on_the_results": {"notes": ["The DFT code has no result, since this run didn't finish.", "The remaining notes are on the crystal's structure and ground state.", "The magnetic order is undecided, since the lowest states are too close to rank with confidence."]}, "run_times": {"this_calculation": ["r²SCAN+U single point with Bader charges, stopped by an error, 3 runs (42 atoms, 96 k-points, spin-polarised): 3.3 to 9.8 min each on 16 vCPUs (AMD EPYC), summing to 17 min."]}}